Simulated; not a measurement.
{"step": "CH2CHO* + O* → CHCHO* + OH*", "face": "W(110)", "about": "Part of a network of reactions for the thermal atomic layer deposition of W on itself. The slab was cut from the crystal at rev-vdW-DF2's lattice (a = 3.172 Å), and is 6.7 Å thick, with its lowest 50% of atoms held. In rev-vdW-DF2's tests of this slab with Cl, CO and an adatom, a finer k-mesh than the energies' moved an energy of adsorption by up to 0.04 eV (2.1%), a wider cell (where the site was the same) by 0.010 eV (0.5%), and more held layers by 0.02 eV (0.8%), where the percentages are of those energies' mean size.", "method": "Plane-wave PAW DFT in our DFT code. rev-vdW-DF2 made the structures and vibrations, from starts that learned potentials proposed, and r²SCAN+rVV10, optB88-vdW and RPBE are single points on those structures. optB88-vdW is close kin to rev-vdW-DF2, so their agreement shows little, and RPBE has no dispersion, so it binds large fragments too weakly. A star marks what is adsorbed. Each fragment is alone in its cell on a clean face, where a film that grows is crowded and rough. Energies are electronic, with no zero-point energy unless they say so. The slab is W64, with its lowest 32 atoms held, in a cell of 1.14 nm² by 22.5 Å, with a dipole correction. Its k-mesh is 3×3 for structures and 3×3 for energies, which are extrapolated from a Gaussian smearing of 0.2 eV. Each energy had a search for lower electronic states. rev-vdW-DF2's also tested for a magnet, and the other methods have spin only where it found one. Wavenumbers are with the slab held still, so by the reduced mass the stretch of a bond to one of its atoms is too low, by up to about half where that atom is much the lighter. Reactants and products are each at their lowest found, and apart, from runs that aren't among those timed here. Atoms count as bonded within 1.22 times the sum of their covalent radii plus 0.1 Å, and hollows of different stacking aren't told apart.", "search": "The learned potential PET-MAD began 18 scans and 40 guesses with the bonds half made, and refined the lowest, which it also tried at 24 other places. Another learned potential climbed from 32 copies of the lowest tops. DFT tried 2 of the lowest paths, and a lower one may exist. Moves between sites and conformers are taken to be faster than the step. One calculator jumped between all these structures, which is the likely cause of any warning on its trajectory's energy.", "known_errors": ["Against 15 barriers of small molecules on Ru, Rh, Ir and NiAl, derived from measurements (three are those of functionals that match molecular beams, one of them RPBE), the mean absolute error was 0.41 eV (46% of the mean size) in rev-vdW-DF2, 0.50 (55%) in r²SCAN+rVV10, 0.35 (39%) in optB88-vdW and 0.16 (18%) in RPBE. On average rev-vdW-DF2 put the 7 from the gas 0.56 eV (77%) too low, the 5 splittings on the surface 0.29 eV (31%) too low and the 3 recombinations 0.28 eV (22%) too high. In rev-vdW-DF2, 29 differences between them of over 0.2 eV (0.87 on average) were 58% off, and 86% had the right sign. So rev-vdW-DF2 missed our pass mark (0.2 eV and 25%, with differences under 50% off and 85% right in sign). RPBE met it. Trends between faces are barely tested. No measured case had a halogen, a precursor or a large ligand, or was on Mo or a silicide.", "A random 162 steps were searched again on PET-MAD alone, about three times as hard and from another seed. In rev-vdW-DF2 its top was over 0.1 eV lower (about 14% of a typical barrier) in 24, and that much higher in 11. Only 10 of the lower ones were converged saddles that lead to the products, and those were at most 0.5 eV lower.", "As a test of the program alone, VASP made r²SCAN+rVV10 single points on the same structures for 1099 steps of smaller fragments without spin. Its barriers differed from our DFT code's by a mean 0.004 eV (0.6% of their mean size), and by at most 0.03."], "outcome": "The top is a saddle that was converged on DFT's forces, with a negative curvature along its mode. DFT relaxations from its two sides gave the structures before and after it. Those could stop at 0.05 eV/Å, so either may be a shelf and no true minimum.", "top_above_the_reactants_eV": {"rev-vdW-DF2": 1.34, "r²SCAN+rVV10": 1.42, "optB88-vdW": 1.37, "RPBE": 1.42, "range": "0.08 eV, 6% of their mean size (0.08 eV without RPBE)"}, "reaction_energy_eV": {"rev-vdW-DF2": 0.74, "r²SCAN+rVV10": 0.7, "optB88-vdW": 0.8, "RPBE": 0.78, "range": "0.10 eV, 13% of their mean size (0.10 eV without RPBE)", "signs": "agree"}, "rates": {"about": "By transition-state theory, at kT/h over the highest in free energy of the top and the two sides, with no tunnelling, diffusion or count of equivalent paths. Where two fragments meet, a constant is per site, and is to be multiplied by both coverages. The adsorbate's atoms vibrate harmonically on a rigid slab, with imaginary modes and those under 50 cm⁻¹ raised to that, which understates the entropy of what is loosely bound.", "°C": [200, 300, 400], "forward": {"rev-vdW-DF2_zero_point_change_to_the_top_eV": -0.11, "rev-vdW-DF2_prefactor_over_the_top_at_300_°C_per_s": "5.9e+12", "log10_rate_constant_per_s": {"rev-vdW-DF2": [-0.4, 1.9, 3.6], "r²SCAN+rVV10": [-1.3, 1.2, 3.0], "optB88-vdW": [-0.7, 1.6, 3.3], "RPBE": [-1.2, 1.2, 3.0], "range": [0.9, 0.7, 0.6], "range_without_RPBE": [0.9, 0.7, 0.6]}}, "backward": {"rev-vdW-DF2_zero_point_change_to_the_top_eV": -0.09, "rev-vdW-DF2_prefactor_over_the_top_at_300_°C_per_s": "3.9e+12", "log10_rate_constant_per_s": {"rev-vdW-DF2": [7.1, 8.1, 8.7], "r²SCAN+rVV10": [5.8, 7.0, 7.8], "optB88-vdW": [7.4, 8.3, 9.0], "RPBE": [6.7, 7.7, 8.5], "range": [1.6, 1.3, 1.2], "range_without_RPBE": [1.6, 1.3, 1.2]}}}, "in_rev-vdW-DF2": {"apart": {"CH2CHO*": "C to 2 W; H to 1 W; C to 1 W; O to 2 W", "O*": "O to 3 W", "CHCHO*": "C to 3 W; C to 2 W; O to 2 W", "OH*": "O to 3 W"}, "along_the_path": {"before": {"eV_against_the_top_on_the_structures_mesh": -0.99, "parting_C1–H2_Å": 1.11, "forming_H2–O7_Å": 2.13, "bonded": "C to 2 W; C to 1 W; O to 2 W; O to 3 W"}, "top": {"eV_against_the_top_on_the_structures_mesh": 0.0, "parting_C1–H2_Å": 1.53, "forming_H2–O7_Å": 1.19, "bonded": "C to 2 W; H to 1 W; C to 1 W; O to 2 W; O to 3 W"}, "after": {"eV_against_the_top_on_the_structures_mesh": -0.45, "parting_C1–H2_Å": 2.57, "forming_H2–O7_Å": 0.98, "bonded": "C to 2 W; C to 1 W; O to 2 W (×2)"}}, "at_the_top": {"bonds_to_the_slab_Å": {"C1–W(s)": [2.21, 2.35], "H2–W(s)": [2.13], "C4–W(s)": [2.3], "O6–W(s)": [2.1, 2.16], "O7–W(s)": [2.07, 2.07, 2.51]}, "own_bonds_Å": {"C1–H3": 1.1, "C1–C4": 1.43, "C4–H5": 1.09, "C4–O6": 1.42, "H2–O7": 1.19}, "bader_charge_e": -2.0, "bader_charges_e": {"C1": -0.59, "H2": 0.43, "H3": 0.04, "C4": 0.25, "H5": 0.07, "O6": -1.09, "O7": -1.12}, "work_function_eV": {"clean": 5.02, "with_it": 4.7}, "d_band_centre_of_the_bonded_atoms_when_clean_eV": 0.0, "largest_move_of_a_slab_atom_Å": 0.14, "wavenumbers_cm-1": "1277i 146 204 267 333 381 409 451 490 533 658 737 835 901 1055 1104 1176 1294 1369 3010 3056", "structure_Å": "C1 0.00 0.00 1.87; H2 1.19 0.97 1.90; H3 0.01 -0.86 2.55; C4 -1.11 0.88 2.08; H5 -1.79 0.78 2.93; O6 -1.03 2.22 1.63; O7 1.74 1.92 1.45; W(s) 1.32 -0.14 0.10; W(s) -1.48 -0.13 0.05; W(s) 0.39 2.66 0.07; W(s) -2.36 2.59 0.05; W(s) 3.16 2.52 0.07"}}, "run_times": ["a search for a fragment's poses with the learned potential PET-MAD (70 atoms): 194 s on 16 vCPUs (Intel Xeon).", "a search for a step's saddles with the learned potential PET-MAD (71 atoms): 466 s on 16 vCPUs (AMD EPYC).", "rev-vdW-DF2 search for a saddle and its ends in our DFT code, with the learned potential PET-MAD choosing the steps (71 atoms): 1,847 s on 16 vCPUs (Intel Xeon).", "rev-vdW-DF2 relaxation of a slab in our DFT code (64 atoms): 78 s on 16 vCPUs (Intel Xeon).", "rev-vdW-DF2 single point on a slab in our DFT code, with a search for lower electronic states, 3 runs (64 to 71 atoms): 35 to 517 s each on 16 vCPUs (AMD EPYC).", "r²SCAN+rVV10 single point on a slab in our DFT code, with a search for lower electronic states, 2 runs (64 to 71 atoms): 196 to 239 s each on 16 vCPUs (Intel Xeon).", "optB88-vdW single point on a slab in our DFT code, with a search for lower electronic states, 2 runs (64 to 71 atoms): 75 to 242 s each on 16 vCPUs (AMD EPYC, Intel Xeon).", "RPBE single point on a slab in our DFT code, with a search for lower electronic states, 2 runs (64 to 71 atoms): 36 to 48 s each on 16 vCPUs (AMD EPYC).", "searches for saddles and their ends with a learned potential, and not DFT (71 atoms): 23 s on one shared H100.", "rev-vdW-DF2 force constants of an adsorbate by finite differences in our DFT code, 2 runs (71 atoms): 518 to 560 s each on 16 vCPUs (AMD EPYC)."]}